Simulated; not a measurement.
{"formula": "C9H11Cl3N2O3", "space_group": "P-1", "property": "band gap", "method": {"name": "HSE06, without phonons or spin–orbit coupling, but for the values that name the coupling", "program": "dft", "known_error": "In our tests on crystals of molecules or rare-gas atoms, HSE06's gap was 2 to 4.6 eV narrower than our G₀W₀'s and 3.8 narrower than one measured band gap, though 0.3 above one edge of absorption."}, "notes": ["HSE06's band edges were sought on its k-mesh, at points where the ground state's bands lie at or near their edges, and where its own levels pointed to a narrower gap. So a place that symmetry doesn't fix is usually taken from those bands, and is only rough.", "Coordinates of k are in the reciprocal axes of the conventional cell."], "structure": {"cell": {"a": 8.081, "b": 8.478, "c": 9.45, "alpha": 102.07, "beta": 103.94, "gamma": 95.38}, "sites": [["C", "2i", 0.1521, 0.0649, 0.385], ["C", "2i", 0.1854, 0.2761, 0.9695], ["C", "2i", 0.2485, 0.119, 0.9968], ["C", "2i", 0.2722, 0.5167, 0.4939], ["C", "2i", 0.2715, 0.975, 0.3341], ["C", "2i", 0.2976, 0.7142, 0.74], ["C", "2i", 0.3181, 0.9964, 0.2025], ["C", "2i", 0.3374, 0.8531, 0.4052], ["C", "2i", 0.3473, 0.6869, 0.5923], ["H", "2i", 0.1321, 0.4961, 0.4732], ["H", "2i", 0.1576, 0.7032, 0.7186], ["H", "2i", 0.1622, 0.0162, 0.9138], ["H", "2i", 0.177, 0.8556, 0.5386], ["H", "2i", 0.3027, 0.4987, 0.3859], ["H", "2i", 0.3244, 0.4254, 0.5506], ["H", "2i", 0.341, 0.6226, 0.7998], ["H", "2i", 0.355, 0.8347, 0.8119], ["H", "2i", 0.3796, 0.1197, 0.9852], ["H", "2i", 0.4877, 0.7039, 0.6136], ["H", "2i", 0.4731, 0.8167, 0.2708], ["O", "2i", 0.2398, 0.1103, 0.1436], ["O", "2i", 0.418, 0.9191, 0.1452], ["O", "2i", 0.4563, 0.7761, 0.36], ["N", "2i", 0.0528, 0.1389, 0.4278], ["N", "2i", 0.2853, 0.814, 0.5169], ["Cl", "2i", 0.0214, 0.7134, -0.003], ["Cl", "2i", 0.1719, 0.274, 0.7784], ["Cl", "2i", 0.3308, 0.4496, 0.0894]], "relaxed_in": "r²SCAN+rVV10", "starting_structure": "a measured one from the Crystallography Open Database"}, "values": {"band_gap_eV": 4.85, "gap_type": "indirect", "valence_top_at": "Γ", "conduction_bottom_at": "near k = (0.08, 0.34, −0.2)", "least_direct_gap_eV": 4.91, "least_direct_gap_at": "Γ", "band_gap_with_spin_orbit_eV": 4.86}, "ground_state": {"method": "r²SCAN+rVV10", "program": "dft", "energy_above_hull_meV_per_atom": 299, "band_gap_eV": 3.8, "magnetic_order": "none"}, "notes_on_the_results": {"notes": ["At their nearest, the two edges' k-points lie 0.28 Å⁻¹ apart.", "The gap with spin–orbit coupling is HSE06's, plus the 0.01 eV that the coupling adds to the gap in r²SCAN on this structure.", "The remaining notes are on the crystal's structure and ground state.", "Its volume ends 9% smaller than in the measured structure from which it began. The calculation leaves out thermal and zero-point expansion."]}, "run_times": {"this_property": ["HSE06 single point with band energies (56 atoms, 12 k-points, bands at 7 k-points): 31 s on 32 vCPUs (Intel Xeon).", "r²SCAN single point, 2 runs (56 atoms): 9 s (18 k-points) and 30 s (80 k-points) on 16 vCPUs (Intel Xeon).", "r²SCAN single point with band energies, 2 runs (56 atoms, 18 k-points): 11 s (bands at 22 k-points) and 47 s (bands at 97 k-points) on 16 vCPUs (Intel Xeon).", "r²SCAN+SOC single point with band energies (56 atoms, 18 k-points, with a search for the band edges over many further k-points): 35 s on 16 vCPUs (Intel Xeon).", "Together these used 52 vCPU-minutes.", "Of these, the runs added for a study of the band edges with spin–orbit coupling (methods run: r²SCAN, r²SCAN+SOC) used 35 vCPU-minutes.", "A calculation may also rest on runs that weren't added for it."]}}